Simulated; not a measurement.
{"formula": "Ag2P2O7", "space_group": "C2/m", "property": "dielectric response", "method": {"name": "r²SCAN finite displacements for the vibrations and the Born charges, by forces and Berry phases, and HSE06 perturbation theory for the electronic permittivity, at 0 K, in its magnetic order", "program": "dft", "known_error": "In our tests of this method on magnetic insulators in which HSE06 gave a value, most of them with a U, the electronic permittivity was typically 5% from the measured one (12 crystals, whose mean errors reached 10%), and the static one typically 7% (15, many measured at room temperature, whose mean errors reached 21%), but no tested crystal had a moment on a 4d or 5d metal."}, "notes": ["Perturbation theory here doesn't take r²SCAN with spin, so the electronic permittivity is HSE06's, on the same structure.", "The indices and the reflectance, at normal incidence, hold well below the gap and above the vibrations, and the polarisability is by Clausius and Mossotti's relation. A single permittivity is a mean over directions, and the single index and the reflectance follow from the mean electronic permittivity. The principal indices are listed lowest first, and the birefringence is their spread.", "Tensors have x along a and y in the plane of a and b, and a Born tensor is that of the atom at its site's listed position, with a row for each direction of the field. An element's sites are numbered in the structure's order.", "The listed frequencies are harmonic, at Γ and transverse, with each degenerate set given once. Stability away from Γ wasn't calculated.", "The remaining notes are on the crystal's structure and ground state.", "r²SCAN can choose the wrong magnetic order, or give one to a crystal that really has none."], "caution": "Some of these results are doubtful; see the notes after them.", "values": {"static_permittivity": 9.88, "electronic_permittivity": 4.56, "ionic_permittivity": 5.32, "refractive_index": 2.14, "principal_refractive_indices": [1.667, 2.194, 2.467], "birefringence": 0.8, "reflectance_below_the_gap": 0.131, "electronic_polarisability_Å3_per_formula_unit": 18.0, "static_permittivity_tensor": [[6.68, 0, -0.03], [0, 12.3, 0], [-0.03, 0, 10.7]], "electronic_permittivity_tensor": [[3.29, 0, 0.88], [0, 6.09, 0], [0.88, 0, 4.3]], "born_charges_e": [{"site": "Ag", "mean": 2.38, "tensor": [[1.84, 0, 0.34], [0, 3.33, 0], [0.41, 0, 1.96]]}, {"site": "P", "mean": 4.92, "tensor": [[3.79, 0, 0.87], [0, 5.97, 0], [-0.07, 0, 5.0]]}, {"site": "O1", "mean": -2.17, "tensor": [[-3.82, 0, 0.62], [0, -1.34, 0], [0.71, 0, -1.36]]}, {"site": "O2", "mean": -1.84, "tensor": [[-1.4, 0, -1.02], [0, -1.45, 0], [-0.89, 0, -2.66]]}, {"site": "O3", "mean": -2.19, "tensor": [[-1.16, 0.34, -0.25], [0.22, -3.59, 1.54], [0.1, 1.29, -1.81]]}], "infrared_active_frequencies_cm-1": [71, 79, 115, 130, 254, 355, 359, 433, 474, 504, 552, 918, 1005, 1075, 1081], "permittivity_that_each_adds": [0.08, 0.98, 0.68, 0.9, 0.44, 0.29, 0.02, 0.12, 0.1, 0.39, 0.09, 0.17, 0.39, 0.08, 0.59], "other_optical_frequencies_cm-1": [77, 103, 142, 171, 252, 321, 331, 367, 369, 484, 541, 690, 971, 1049, 1096], "highest_polar_longitudinal_frequency_cm-1": 1233}, "structure": {"cell": {"a": 7.205, "b": 8.866, "c": 4.581, "beta": 107.92}, "sites": [["Ag", "4g", 0, 0.3053, 0], ["P", "4i", 0.1974, 0, 0.4163], ["O", "2c", 0, 0, 0.5], ["O", "4i", 0.3638, 0, 0.7247], ["O", "8j", 0.207, 0.1434, 0.2424]], "relaxed_in": "r²SCAN", "starting_structure": "a calculated one, made by putting other elements into a structure from the Materials Project or the Crystallography Open Database and relaxing it with the learned potential PET-OMat"}, "ground_state": {"method": "r²SCAN", "program": "dft", "energy_above_hull_meV_per_atom": 9, "magnetic_order": "antiferromagnetic"}, "notes_on_the_results": {"notes": ["Of the 5.32 that the ions add to the mean permittivity, 0.98 comes from the vibration at 79 cm⁻¹ (kinetic energy 75% O and 16% Ag), 0.90 from that at 130 cm⁻¹ (82% O and 15% Ag) and 0.68 from that at 115 cm⁻¹ (56% O, 32% Ag and 12% P). The polar vibrations' mean frequency, weighted by what each adds and taken over inverse squares, is 138 cm⁻¹. That leaves out those under 79 cm⁻¹, which together add only 0.08.", "The lowest optical vibration's kinetic energy is 93% O, and the highest one's 58% O and 42% P.", "Where the gap without exact exchange is narrow or closed, as it is here, HSE06's electronic permittivity can be far off.", "Whether it has a gap depends on its magnetic state, since it is a metal in at least one other that was tried.", "The structure's symmetry forbids piezoelectricity.", "For comparison, the crystal was relaxed again and calculated wholly in PBEsol, with a U of 5 eV on Ag. Its volume there is 0.7% larger. Its gap on the k-mesh is then 0.76 eV. That gives a mean electronic permittivity of 8.86 and a static one of 14.3, with the lowest vibration at 68 cm⁻¹. That relaxation, and any run in PBEsol with phonons or Berry phases, count in this record's times, but not in its values.", "The remaining notes are on the crystal's structure and ground state.", "The crystal lies 9 meV per atom above another structure of this formula, one built by analogy with a form of Pd₂P₂O₇, in space group C2/c.", "Without a U, the gap in r²SCAN of a compound with moments on an open d shell can be several times too narrow."]}, "run_times": {"this_property": ["r²SCAN finite-difference Γ-point phonons with their ground state (22 atoms, 144 k-points, spin-polarised): 12 min on 16 vCPUs (Intel Xeon).", "r²SCAN single point with Berry-phase polarisation, 20 runs (22 atoms, 200 k-points, spin-polarised): 25 s to 2.0 min each on 16 vCPUs, summing to 24 min.", "HSE06 single point (22 atoms, 36 k-points, spin-polarised): 72 s on 16 vCPUs (Intel Xeon).", "HSE06 DFPT permittivity and Born charges with their ground state (22 atoms, 36 k-points, further k-points of its own for the field's response, spin-polarised): 19 min on 32 vCPUs (Intel Xeon).", "PBEsol+U single point, 4 runs (22 atoms, spin-polarised): from 5 s (24 k-points, light settings) to 34 s (144 k-points) on 4 vCPUs (Intel Xeon), summing to 76 s.", "PBEsol+U single point (22 atoms, 192 k-points, spin-polarised): 21 s on 16 vCPUs (Intel Xeon).", "PBEsol+U single point (22 atoms, 24 k-points, spin-polarised, light settings): 3 s on one H100 GPU.", "PBEsol+U search for the lowest filling of the orbitals, 2 runs (22 atoms, 12 k-points, spin-polarised, light settings): 4 to 13 s each on 4 vCPUs (AMD EPYC).", "PBEsol+U relaxation (22 atoms, 72 k-points, spin-polarised, 7 steps): 11 s on 16 vCPUs (AMD EPYC).", "PBEsol+U single point with band energies, 3 runs (22 atoms, 144 k-points, spin-polarised): from 24 s (bands at 10 k-points) to 51 s (bands at 128 k-points) on 4 vCPUs, summing to 2.0 min.", "PBEsol+U DFPT Γ-point phonons, permittivity and Born charges with their ground state (22 atoms, 144 k-points, further k-points of its own for the field's response, spin-polarised): 7.4 min on 16 vCPUs (Intel Xeon).", "Together these used 22 vCPU-hours and 3 s of an H100."]}}